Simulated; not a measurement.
{"series": "Co adatoms on Au(111), under strain", "what_changes": "the biaxial strain", "about": "These values are gathered from the members' own records, and the series may have further members that aren't given here. A pair of members is compared in the methods that have both. The methods disagree on it if two put it in opposite orders, each by more than any stated margin, and it's otherwise too close to tell if one is within that margin. Signs are counted likewise. A percentage is null where the mean size is within the margin. Agreement between methods doesn't show that they're right.", "quantities": [{"quantity": "barrier for hopping, in the easiest direction, in eV", "methods_and_checks": [{"for": ["3% of biaxial compression", "1.5% of biaxial compression", "1.5% of biaxial tension", "3% of biaxial tension"], "about": "Plane-wave PAW in the DFT code. Sites and paths were searched on a learned potential that was corrected to each member's first method, and were converged in every semilocal one, while any hybrid's values are single points. A barrier for hopping is the highest saddle on the lowest route that was found from the adatom's lowest site to a copy of it, less that site's energy. On flat faces, mostly of metals, r²SCAN+rVV10's barriers have a median error of 26% against 87 measurements, which misses our mark of 20%. No strained, capped, alloyed or partly covered metal was among them."}, {"for": ["no strain"], "about": "Plane-wave PAW in the DFT code. Sites and paths were searched on a learned potential that was corrected to each member's first method, and were converged in every semilocal one, while any hybrid's values are single points. A barrier for hopping is the highest saddle on the lowest route that was found from the adatom's lowest site to a copy of it, less that site's energy. On flat faces, mostly of metals, r²SCAN+rVV10's barriers have a median error of 26% against 87 measurements, which misses our mark of 20%."}], "members": [{"member": "3% of biaxial compression", "r²SCAN+rVV10": 0.037, "PBEsol": 0.079, "RPBE": 0.007}, {"member": "1.5% of biaxial compression", "r²SCAN+rVV10": 0.092, "PBEsol": 0.116, "RPBE": 0.07}, {"member": "no strain", "r²SCAN+rVV10": 0.101, "PBEsol": 0.115, "RPBE": 0.081}, {"member": "1.5% of biaxial tension", "r²SCAN+rVV10": 0.103, "PBEsol": 0.113, "RPBE": 0.079}, {"member": "3% of biaxial tension", "r²SCAN+rVV10": 0.109, "PBEsol": 0.11, "RPBE": 0.071}], "agreement": {"margin": 0.02, "all methods": {"on_each_member's_sign": {"agree": 4, "disagree": 0, "too_close_to_tell": 1}, "on_each_pair's_order": {"agree": 4, "disagree": 0, "too_close_to_tell": 6}}, "PBEsol against r²SCAN+rVV10": {"on_each_member's_sign": {"agree": 5, "disagree": 0}, "on_each_pair's_order": {"agree": 4, "disagree": 0, "too_close_to_tell": 6}, "mean_difference": 0.0182, "mean_absolute_difference_as_percent_of_the_mean_size": 20.6, "mean_absolute_difference_in_changes_between_members_as_percent_of_their_mean_size": 61.9}, "RPBE against r²SCAN+rVV10": {"on_each_member's_sign": {"agree": 4, "disagree": 0, "too_close_to_tell": 1}, "on_each_pair's_order": {"agree": 4, "disagree": 0, "too_close_to_tell": 6}, "mean_difference": -0.0268, "mean_absolute_difference_as_percent_of_the_mean_size": 30.3, "mean_absolute_difference_in_changes_between_members_as_percent_of_their_mean_size": 28.4}}}, {"quantity": "adsorption energy, in eV", "methods_and_checks": ["Plane-wave PAW in the DFT code. Sites and paths were searched on a learned potential that was corrected to each member's first method, and were converged in every semilocal one, while any hybrid's values are single points. An adsorption energy is from the clean slab and the free atom, and is negative where the atom binds. Against 26 measured adsorption energies of metal atoms, nearly all on metals, r²SCAN+rVV10's median error is 26% (0.53 eV; always guessing the measured median gives 15%), and it binds too strongly in 21. That misses our mark of 10%."], "members": [{"member": "3% of biaxial compression", "r²SCAN+rVV10": -3.062, "PBEsol": -3.203, "RPBE": -2.308}, {"member": "1.5% of biaxial compression", "r²SCAN+rVV10": -3.013, "PBEsol": -3.203, "RPBE": -2.254}, {"member": "no strain", "r²SCAN+rVV10": -3.104, "PBEsol": -3.312, "RPBE": -2.337}, {"member": "1.5% of biaxial tension", "r²SCAN+rVV10": -3.221, "PBEsol": -3.391, "RPBE": -2.43}, {"member": "3% of biaxial tension", "r²SCAN+rVV10": -3.307, "PBEsol": -3.448, "RPBE": -2.509}], "agreement": {"margin": 0.02, "all methods": {"on_each_member's_sign": {"agree": 5, "disagree": 0}, "on_each_pair's_order": {"agree": 9, "disagree": 0, "too_close_to_tell": 1}}, "PBEsol against r²SCAN+rVV10": {"on_each_member's_sign": {"agree": 5, "disagree": 0}, "on_each_pair's_order": {"agree": 9, "disagree": 0, "too_close_to_tell": 1}, "mean_difference": -0.17, "mean_absolute_difference_as_percent_of_the_mean_size": 5.4, "mean_absolute_difference_in_changes_between_members_as_percent_of_their_mean_size": 24.5}, "RPBE against r²SCAN+rVV10": {"on_each_member's_sign": {"agree": 5, "disagree": 0}, "on_each_pair's_order": {"agree": 10, "disagree": 0}, "mean_difference": 0.774, "mean_absolute_difference_as_percent_of_the_mean_size": 24.6, "mean_absolute_difference_in_changes_between_members_as_percent_of_their_mean_size": 16.1}}}, {"quantity": "barrier for exchange with a surface atom, in eV", "methods_and_checks": ["Plane-wave PAW in the DFT code. Sites and paths were searched on a learned potential that was corrected to each member's first method, and were converged in every semilocal one, while any hybrid's values are single points. In an exchange the adatom takes a surface atom's place, and that atom becomes the adatom. On flat faces, mostly of metals, r²SCAN+rVV10's barriers have a median error of 26% against 87 measurements, which misses our mark of 20%. No strained, capped, alloyed or partly covered metal was among them."], "members": [{"member": "1.5% of biaxial tension", "r²SCAN+rVV10": 0.662, "PBEsol": 0.707, "RPBE": 0.348}, {"member": "3% of biaxial tension", "r²SCAN+rVV10": 0.434, "PBEsol": 0.326, "RPBE": 0.167}], "agreement": {"margin": 0.02, "all methods": {"on_each_member's_sign": {"agree": 2, "disagree": 0}, "on_each_pair's_order": {"agree": 1, "disagree": 0}}, "PBEsol against r²SCAN+rVV10": {"on_each_member's_sign": {"agree": 2, "disagree": 0}, "on_each_pair's_order": {"agree": 1, "disagree": 0}, "mean_difference": -0.0315, "mean_absolute_difference_as_percent_of_the_mean_size": 14.0, "mean_absolute_difference_in_changes_between_members_as_percent_of_their_mean_size": 67.1}, "RPBE against r²SCAN+rVV10": {"on_each_member's_sign": {"agree": 2, "disagree": 0}, "on_each_pair's_order": {"agree": 1, "disagree": 0}, "mean_difference": -0.291, "mean_absolute_difference_as_percent_of_the_mean_size": 53.0, "mean_absolute_difference_in_changes_between_members_as_percent_of_their_mean_size": 20.6}}}]}